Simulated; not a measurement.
{"formula": "Na3Y3(BO3)4", "space_group": "P6_3mc", "property": "electronic permittivity and Born charges", "method": {"name": "HSE06 perturbation theory, with the ions held, on the structure from r²SCAN", "program": "dft", "known_error": "In our tests of HSE06 on 19 crystals without moments, the electronic permittivity was typically 2% from the measured one, and at worst 35% too low."}, "notes": ["The indices and the reflectance, at normal incidence, hold well below the gap and above the vibrations, and the polarisability is by Clausius and Mossotti's relation. A single permittivity is a mean over directions, and the single index and the reflectance follow from the mean electronic permittivity. The principal indices are listed lowest first, and the birefringence is their spread.", "Tensors have x along a and y in the plane of a and b, and a Born tensor is that of the atom at its site's listed position, with a row for each direction of the field. An element's sites are numbered in the structure's order.", "The structure's stability wasn't tested in HSE06.", "The remaining notes are on the crystal's structure and ground state.", "The gap in r²SCAN is typically 20 to 30% too narrow, by our tests."], "structure": {"cell": {"a": 10.187, "c": 6.68}, "sites": [["Na", "6c", 0.1774, 0.8226, 0], ["Y", "6c", 0.4768, 0.5232, 0.3114], ["B", "2b", "1/3", "2/3", 0.9837], ["B", "6c", 0.2018, 0.7982, 0.5319], ["O", "6c", 0.2295, 0.7705, 0.3381], ["O", "6c", 0.4117, 0.5883, 0.986], ["O", "12d", 0.0696, 0.3796, 0.6184]], "relaxed_in": "r²SCAN", "starting_structure": "a measured one from the Crystallography Open Database"}, "values": {"electronic_permittivity": 2.54, "refractive_index": 1.59, "principal_refractive_indices": [1.593, 1.593, 1.597], "birefringence": 0.004, "reflectance_below_the_gap": 0.052, "electronic_polarisability_Å3_per_formula_unit": 24.3, "electronic_permittivity_tensor": [[2.54, 0, 0], [0, 2.54, 0], [0, 0, 2.55]], "born_charges_e": [{"site": "Na", "mean": 1.07, "tensor": [[0.95, 0.17, -0.02], [0.17, 1.15, 0.01], [0.04, -0.03, 1.11]]}, {"site": "Y", "mean": 3.61, "tensor": [[3.86, -0.48, -0.24], [-0.48, 3.31, 0.14], [-0.16, 0.09, 3.65]]}, {"site": "B1", "mean": 2.3, "tensor": [[3.12, 0, 0], [0, 3.12, 0], [0, 0, 0.67]]}, {"site": "B2", "mean": 2.02, "tensor": [[1.26, 1.19, -0.44], [1.19, 2.64, 0.25], [-0.54, 0.31, 2.18]]}, {"site": "O1", "mean": -1.82, "tensor": [[-1.32, -0.72, 0.28], [-0.72, -2.15, -0.16], [0.36, -0.21, -2.0]]}, {"site": "O2", "mean": -1.93, "tensor": [[-2.63, 0.85, 0.05], [0.85, -1.65, -0.03], [0.14, -0.08, -1.52]]}, {"site": "O3", "mean": -1.86, "tensor": [[-2.77, 0, 0.63], [-0.1, -0.99, 0.13], [0.59, 0.11, -1.82]]}]}, "ground_state": {"method": "r²SCAN", "program": "dft", "energy_above_hull_meV_per_atom": 12, "magnetic_order": "none"}, "run_times": {"this_property": ["HSE06 single point (44 atoms, 12 k-points): 73 s on 16 vCPUs (Intel Xeon).", "HSE06 DFPT permittivity and Born charges with their ground state (44 atoms, 12 k-points, further k-points of its own for the field's response): 3.0 min on 32 vCPUs (Intel Xeon).", "Together these used 1.9 vCPU-hours."]}}